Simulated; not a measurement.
{"formula": "Ba2ZnSbS5", "space_group": "Cmc2_1", "property": "Bader charges", "method": {"name": "r²SCAN+rVV10, with Bader's analysis of the density", "program": "our DFT code", "known_error": "In our tests on over 100 crystals, our DFT code's and VASP's mean charges of an element differed by 0.01 e in the median, and by about 0.3 e at most, in perchlorates, where our DFT code's match a calculation with all the electrons."}, "notes": ["Sites are numbered by element in the order of the structure's list, and are given only where an element's atoms differ by 0.05 e or more.", "A Bader charge is not an oxidation state: in a salt it's usually smaller, and in an alloy it also counts how the atoms share the space.", "Our own script averages the atoms' charges, and gives any maximum of the density on a bond between two like atoms of a non-metal or metalloid to those atoms.", "Electrons between the atoms, as in an electride, count as an atom's unless the density has a maximum there.", "The values leave out spin–orbit coupling."], "values": {"mean_charges_e": {"Ba": 1.48, "Zn": 0.92, "Sb": 1.45, "S": -1.06}, "charges_of_unlike_sites_e": {"S1": -0.98, "S2": -1.01, "S3": -0.99, "S4": -1.11, "S5": -1.23}, "mean_basin_volumes_Å3": {"Ba": 25.7, "Zn": 13.6, "Sb": 18.1, "S": 28.9}}, "structure": {"cell": {"a": 4.092, "b": 18.042, "c": 12.346}, "sites": [["Ba", "4a", 0, 0.1079, 0], ["Ba", "4a", 0, 0.125, 0.3837], ["Zn", "4a", 0, 0.4393, 0.2451], ["Sb", "4a", 0, 0.214, 0.6714], ["S", "4a", 0, 0.0623, 0.6494], ["S", "4a", 0, 0.282, 0.033], ["S", "4a", 0, 0.3047, 0.3118], ["S", "4a", 0, 0.3518, 0.6894], ["S", "4a", 0, 0.5, 0.4053]], "relaxed_in": "r²SCAN+rVV10", "starting_structure": "a calculated one from the Alexandria database"}, "ground_state": {"method": "r²SCAN+rVV10", "program": "our DFT code", "energy_above_hull_meV_per_atom": 85, "magnetic_order": "none"}, "run_times": {"this_property": ["Our DFT code, r²SCAN+rVV10 single point with Bader charges (18 atoms, 192 k-points): 35 s on 16 vCPUs (AMD EPYC)."]}}